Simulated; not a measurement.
{"material": "amorphous Pr₀.₈Be₀.₂O₀.₈₅N₀.₃₇ on GaN", "family": "amorphous insulators on GaN and silicon carbide", "design": {"channel": "GaN", "host": "Pr", "guest": "Be", "share": 0.2, "nitrogen": 0.3}, "what": "one cell of amorphous Pr₀.₈Be₀.₂O₀.₈₅N₀.₃₇", "formula": "Be9Pr36N16O39", "method": "Quenched from the melt with the learned potential PET-MAD, which also gave the vibrations, and relaxed with its cell in r²SCAN (our DFT code). The gap with vibrations is from one snapshot, so its difference from the gap at rest is noisy. A gap is at Γ. It passes over one filled level for every 20 anions, and up to as many empty ones that are spread over fewer than ten atoms. The optical permittivity is from r²SCAN in VASP.", "check_against_measurements": {"summary": "Barriers for holes were compared with 18 photoemission values from three groups, mostly of simple oxides on GaN. A change of insulator within one group's values was 0.63 eV off, against 1.03 eV for predicting no change, but among the metal oxides alone it was hardly better than predicting no change. Barriers for electrons failed the same check (1.6 eV off, no better than no change), and oxynitrides, the interface's own dipole and the other properties are unchecked.", "properties": {"barrier for holes": {"bar": "missed, with an error in a change of 0.63 eV, where 0.5 was allowed and predicting no change gives 1.03", "least_change_taken_as_resolved": "0.65 eV"}}, "failed": {"barrier for electrons": "an error in a change of 1.63 eV, against a bar of 0.50 and 1.60 for predicting no change"}}, "known_limit": "Against 12 measured cases on GaN and SiC, ten of this method's conduction edges were within about 0.8 eV, as often high as low. MgO's was about 3 eV too low, and that of an oxide of Al and Ti 1.5 eV too high. So a change in the barrier for electrons between insulators was no better than predicting none. Where our DFT code holds a lanthanide's 4f shell in the core, it uses pslibrary's PAW files with an added f projector. That projector was set by agreement with VASP, so a repeat in VASP isn't wholly independent.", "caveats": ["The learned potential treated Pr as La. DFT has Pr with its 4f shell in the core, so the edges leave out any 4f levels.", "By our own rule, a cell is partly crystallised if its cations' strongest Bragg peak is over half a perfect crystal's. Glassy ones have 0.15 to 0.4 of it, and some lie between.", "The hybrid's gaps of these glasses can miss those of real films by about 2 eV either way. Silica's is 9.9 eV against a measured 8.9 (Afanas'ev and Stesmans, 2000), and MgO's barriers on GaN are 2.3 eV for holes and 0.1 for electrons, against a measured 1.2 and 2.8 (Supardan and colleagues, 2019)."], "quench_ps": 14.4, "partly_crystallised": false, "density_g_cm3": 5.867, "optical_permittivity_zz": 4.938, "gap_ev": {"r2scan": 2.292, "hse06": 2.94, "dielectric_dependent_pbe0": 3.322, "dielectric_dependent_pbe0_with_vibrations": 3.165}, "cations": {"Be": {"anions_around": 3.333, "median_bond_angstrom": 1.607}, "Pr": {"anions_around": 5.667, "median_bond_angstrom": 2.438}}, "largest_force_left_ev_angstrom": 0.246, "structure_from_learned_potential": {"lattice_angstrom": [[12.031, 0.0, 0.0], [0.0, 12.031, 0.0], [0.0, 0.0, 12.031]], "sites_fractional": [["Be", 0.0446, 0.6668, 0.707], ["O", 0.025, 0.646, 0.5782], ["N", 0.7322, 0.5198, 0.5647], ["Pr", 0.6686, 0.2175, 0.8494], ["Pr", 0.1286, 0.2879, 0.7541], ["Pr", 0.4038, 0.3653, 0.7382], ["Pr", 0.6701, 0.306, 0.5583], ["Pr", 0.8625, 0.7587, 0.5161], ["O", 0.2132, 0.3225, 0.1181], ["N", 0.0474, 0.091, 0.1238], ["N", 0.8478, 0.2815, 0.4828], ["Pr", 0.6656, 0.2002, 0.191], ["N", 0.6019, 0.1444, 0.6616], ["Pr", 0.6443, 0.88, 0.2781], ["N", 0.8204, 0.0031, 0.8132], ["Pr", 0.0459, 0.2829, 0.0341], ["Pr", 0.3157, 0.8072, 0.1989], ["N", 0.5802, 0.5422, 0.1874], ["Be", 0.9761, 0.1677, 0.209], ["Pr", 0.3249, 0.7585, 0.8116], ["O", 0.0251, 0.4558, 0.4018], ["O", 0.1409, 0.8831, 0.8389], ["Pr", 0.7304, 0.6123, 0.0859], ["O", 0.9575, 0.7567, 0.3505], ["Pr", 0.4161, 0.3973, 0.311], ["Be", 0.3372, 0.6148, 0.3571], ["Pr", 0.0911, 0.6206, 0.3385], ["O", 0.1578, 0.8652, 0.1023], ["Pr", 0.6384, 0.5527, 0.391], ["Be", 0.8006, 0.8645, 0.0842], ["Be", 0.0072, 0.5283, 0.0917], ["O", 0.3898, 0.9235, 0.8918], ["Pr", 0.9203, 0.4606, 0.5698], ["O", 0.4979, 0.3268, 0.1477], ["Be", 0.82, 0.3539, 0.0693], ["Be", 0.485, 0.6354, 0.1985], ["O", 0.557, 0.047, 0.2268], ["Pr", 0.4491, 0.089, 0.422], ["O", 0.9675, 0.3939, 0.7353], ["N", 0.9136, 0.8413, 0.0172], ["Pr", 0.9662, 0.1111, 0.4704], ["N", 0.9039, 0.9445, 0.5702], ["O", 0.5036, 0.7644, 0.2015], ["N", 0.1051, 0.146, 0.6068], ["O", 0.2583, 0.727, 0.3739], ["Pr", 0.8899, 0.3635, 0.3041], ["Pr", 0.6265, 0.5771, 0.7258], ["Pr", 0.2655, 0.5886, 0.5924], ["O", 0.7297, 0.6031, 0.8962], ["N", 0.8667, 0.2343, 0.1606], ["Pr", 0.1915, 0.0078, 0.975], ["Pr", 0.253, 0.5171, 0.0481], ["Pr", 0.5172, 0.7786, 0.5362], ["O", 0.2754, 0.6911, 0.9856], ["O", 0.3366, 0.0696, 0.0889], ["Pr", 0.4364, 0.0495, 0.7374], ["Pr", 0.0734, 0.7361, 0.954], ["O", 0.0639, 0.491, 0.975], ["O", 0.4275, 0.5722, 0.7118], ["O", 0.6085, 0.3828, 0.7512], ["O", 0.3396, 0.7896, 0.6135], ["N", 0.6531, 0.7909, 0.6803], ["O", 0.0367, 0.2247, 0.3121], ["O", 0.1637, 0.6594, 0.754], ["O", 0.6866, 0.1082, 0.0264], ["O", 0.4558, 0.6054, 0.4273], ["Pr", 0.0054, 0.9976, 0.7376], ["O", 0.3583, 0.5999, 0.2182], ["Pr", 0.7846, 0.8051, 0.8541], ["Be", 0.2403, 0.1229, 0.6277], ["O", 0.6933, 0.7346, 0.4037], ["Pr", 0.8743, 0.0691, 0.0004], ["N", 0.3224, 0.2393, 0.3622], ["Pr", 0.7148, 0.986, 0.6285], ["O", 0.3269, 0.9589, 0.3324], ["N", 0.3268, 0.0418, 0.5642], ["O", 0.6886, 0.8162, 0.0462], ["Pr", 0.2186, 0.9038, 0.4872], ["O", 0.26, 0.5071, 0.3964], ["O", 0.583, 0.9421, 0.462], ["Pr", 0.1767, 0.3277, 0.4555], ["O", 0.3064, 0.3863, 0.8989], ["O", 0.6907, 0.3725, 0.0789], ["O", 0.294, 0.1791, 0.7392], ["N", 0.8867, 0.4799, 0.1164], ["Pr", 0.5195, 0.9957, 0.0225], ["O", 0.8076, 0.947, 0.1862], ["N", 0.2394, 0.3993, 0.6282], ["Be", 0.5864, 0.4209, 0.1315], ["O", 0.86, 0.3111, 0.9465], ["O", 0.5928, 0.3448, 0.3819], ["Pr", 0.2121, 0.1147, 0.2507], ["O", 0.9457, 0.6866, 0.7917], ["O", 0.0617, 0.1407, 0.8859], ["N", 0.4963, 0.1536, 0.9006], ["Pr", 0.8934, 0.4894, 0.8748], ["O", 0.0921, 0.9946, 0.3618], ["Pr", 0.9984, 0.8977, 0.2144], ["Pr", 0.3769, 0.2506, 0.0206], ["O", 0.0917, 0.6098, 0.1457]]}, "structure_after_r2scan": {"lattice_angstrom": [[11.933, 0.393, -0.32], [0.393, 11.778, -0.26], [-0.32, -0.26, 12.114]], "sites_fractional": [["Be", 0.0287, 0.6588, 0.7443], ["O", 0.0198, 0.6538, 0.6146], ["N", 0.7348, 0.5357, 0.6049], ["Pr", 0.6614, 0.2247, 0.8603], ["Pr", 0.1206, 0.2709, 0.7343], ["Pr", 0.4, 0.3584, 0.7152], ["Pr", 0.689, 0.3189, 0.5885], ["Pr", 0.9082, 0.7626, 0.4799], ["O", 0.2128, 0.3535, 0.0848], ["N", 0.0587, 0.0996, 0.1119], ["N", 0.8403, 0.3146, 0.4552], ["Pr", 0.694, 0.1628, 0.1844], ["N", 0.6062, 0.1486, 0.6706], ["Pr", 0.6547, 0.8632, 0.2854], ["N", 0.8399, 0.9852, 0.7938], ["Pr", 0.0415, 0.2889, 0.0258], ["Pr", 0.3301, 0.7849, 0.1867], ["N", 0.6021, 0.51, 0.2186], ["Be", 0.9859, 0.179, 0.1985], ["Pr", 0.3109, 0.7595, 0.8201], ["O", 0.0282, 0.4927, 0.3946], ["O", 0.1345, 0.876, 0.8427], ["Pr", 0.7081, 0.6197, 0.1], ["O", 0.0335, 0.772, 0.3502], ["Pr", 0.4289, 0.3951, 0.3257], ["Be", 0.3555, 0.6252, 0.3741], ["Pr", 0.1277, 0.6069, 0.2926], ["O", 0.1613, 0.8695, 0.1063], ["Pr", 0.6473, 0.5634, 0.4238], ["Be", 0.7767, 0.9228, 0.0912], ["Be", 0.9861, 0.5278, 0.0569], ["O", 0.3781, 0.9256, 0.8992], ["Pr", 0.9219, 0.4739, 0.568], ["O", 0.5209, 0.2972, 0.1794], ["Be", 0.8081, 0.3422, 0.0567], ["Be", 0.4999, 0.608, 0.2175], ["O", 0.5584, 0.035, 0.2334], ["Pr", 0.4561, 0.0779, 0.419], ["O", 0.9406, 0.3685, 0.7155], ["N", 0.8999, 0.875, 0.0262], ["Pr", 0.963, 0.1247, 0.46], ["N", 0.9012, 0.9534, 0.5413], ["O", 0.5267, 0.7331, 0.1978], ["N", 0.1144, 0.1241, 0.5939], ["O", 0.2677, 0.7331, 0.362], ["Pr", 0.8941, 0.3886, 0.2881], ["Pr", 0.5964, 0.5974, 0.7364], ["Pr", 0.2266, 0.5937, 0.6027], ["O", 0.7017, 0.6181, 0.9034], ["N", 0.8719, 0.2409, 0.1489], ["Pr", 0.1966, 0.0102, 0.9763], ["Pr", 0.222, 0.5153, 0.9645], ["Pr", 0.4641, 0.8138, 0.558], ["O", 0.2923, 0.6912, 0.0003], ["O", 0.3387, 0.0854, 0.09], ["Pr", 0.4523, 0.0388, 0.7542], ["Pr", 0.0583, 0.7544, 0.9667], ["O", 0.0322, 0.4737, 0.9412], ["O", 0.3984, 0.5765, 0.7204], ["O", 0.6151, 0.3954, 0.7669], ["O", 0.2787, 0.7857, 0.623], ["N", 0.5891, 0.8303, 0.7152], ["O", 0.0454, 0.2438, 0.3028], ["O", 0.1489, 0.6337, 0.8005], ["O", 0.7144, 0.0453, 0.0305], ["O", 0.4688, 0.6405, 0.4469], ["Pr", 0.0142, 0.9814, 0.7154], ["O", 0.3755, 0.5859, 0.2406], ["Pr", 0.7706, 0.8123, 0.8735], ["Be", 0.2587, 0.103, 0.6144], ["O", 0.7642, 0.6987, 0.3575], ["Pr", 0.8958, 0.0723, 0.9704], ["N", 0.3277, 0.2388, 0.3664], ["Pr", 0.7127, 0.9754, 0.63], ["O", 0.3297, 0.955, 0.3182], ["N", 0.3516, 0.0089, 0.5609], ["O", 0.6834, 0.8307, 0.0718], ["Pr", 0.2087, 0.9046, 0.4593], ["O", 0.275, 0.5153, 0.4134], ["O", 0.5911, 0.9171, 0.462], ["Pr", 0.1775, 0.3392, 0.4448], ["O", 0.3371, 0.3763, 0.8854], ["O", 0.6751, 0.3405, 0.0583], ["O", 0.3078, 0.1759, 0.717], ["N", 0.8711, 0.4781, 0.0894], ["Pr", 0.5165, 0.9828, 0.0351], ["O", 0.8031, 0.9669, 0.2229], ["N", 0.2166, 0.3975, 0.6289], ["Be", 0.5986, 0.3917, 0.1476], ["O", 0.845, 0.2931, 0.9317], ["O", 0.5595, 0.3833, 0.4655], ["Pr", 0.2202, 0.1135, 0.2461], ["O", 0.9262, 0.6854, 0.819], ["O", 0.0712, 0.1406, 0.8738], ["N", 0.5081, 0.1415, 0.9218], ["Pr", 0.8505, 0.4755, 0.8562], ["O", 0.087, 0.0187, 0.3489], ["Pr", 0.9982, 0.9111, 0.2099], ["Pr", 0.3909, 0.2604, 0.034], ["O", 0.072, 0.6116, 0.1063]]}, "run_times": ["r²SCAN and HSE06 on the channel's crystal in our DFT code (4 atoms): 11 s on 16 vCPUs (Intel Xeon).", "melt, quench and vibrations of the glass with PET-MAD, 6 runs (100 atoms): 1,668 to 1,767 s each on 4 vCPUs (AMD EPYC).", "r²SCAN relaxation of the glass in our DFT code, 6 runs (100 atoms): 410 to 947 s each on 16 vCPUs (AMD EPYC, Intel Xeon).", "levels of the glass in our DFT code, once with HSE06 and twice with dielectric-dependent PBE0, 6 runs (100 atoms): 228 to 587 s each on 16 vCPUs (AMD EPYC, Intel Xeon).", "melt and quench of the insulator on the channel with PET-MAD, 10 runs (287 atoms): 1,075 to 1,785 s each on 16 vCPUs (AMD EPYC).", "r²SCAN relaxation of the stack in our DFT code, 10 runs (377 atoms): 597 to 1,697 s each on 16 vCPUs (AMD EPYC, Intel Xeon)."]}